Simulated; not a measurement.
{"formula": "NiF3", "space_group": "C2", "property": "effective masses", "method": {"name": "r²SCAN+U without spin–orbit coupling or phonons, as the bare bands' conductivity masses, averaged over each edge's carriers at 300 K", "program": "The DFT code and BoltzTraP2 26.3.1", "known_error": "We have no test on magnets, whose masses depend strongly on the functional and the U."}, "notes": ["A carrier's mass is the harmonic mean over directions.", "The distance to the next band is the least at one k-point, among the states within 0.1 eV of the edge.", "A density-of-states mass is that of one band with both spins which would hold as many carriers.", "The moments are held in their order, which a real crystal may have lost at 300 K. Another order, even of nearly the same energy, can halve or double a heavy mass.", "These masses can depend strongly on the U, and with the same U two codes differed by a quarter in one of our tests. Real carriers in such a crystal may hop as small polarons, which are left out.", "Coordinates of k are in the reciprocal axes of the conventional cell.", "The remaining notes are on the crystal's structure and ground state.", "In our tests on five chlorides and bromides, the gap in r²SCAN with a U was up to 1.5 eV too narrow. We have tested no fluoride, whose gap may be several eV too narrow.", "r²SCAN+U can choose the wrong magnetic order, or give one to a crystal that really has none.", "With a U, an order of the d orbitals can distort a crystal far more than it really does."], "caution": "Some of these results are doubtful; see the notes after them.", "structure": {"cell": {"a": 8.182, "b": 4.883, "c": 6.74, "beta": 91.91}, "sites": [["Ni", "2a", 0, 0, 0], ["Ni", "4c", 0.163, 0.4871, 0.3398], ["F", "2b", 0, 0.614, 0.5], ["F", "4c", 0.0116, 0.313, 0.1827], ["F", "4c", 0.1312, 0.8163, 0.1802], ["F", "4c", 0.1816, 0.8819, 0.8275], ["F", "4c", 0.1863, 0.1543, 0.5034]], "relaxed_in": "r²SCAN+U (U = 2.4 eV on Ni)", "starting_structure": "a calculated one from the Open Quantum Materials Database"}, "values": {"electron_mass_mₑ": 2.5, "electron_masses_by_direction_mₑ": {"at 8° from [10−1]": 1.5, "at 3° from [101]": 3.6, "along b": 4.4}, "electron_density_of_states_mass_mₑ": 2.8, "effective_density_of_conduction_states_at_300_K_per_cm3": 1.2e+20, "conduction_bottom_at": "near k = (1, 0.25, 0)", "distance_to_the_next_conduction_band_of_its_spin_eV": 0.42, "distance_to_the_conduction_bottom_of_the_other_spin_eV": 2.08, "hole_mass_mₑ": 2.6, "hole_masses_by_direction_mₑ": {"at 25° from the normal to the ab plane": 1.3, "at 14° from [10−1]": 3.3, "along b": 13}, "hole_density_of_states_mass_mₑ": 2.3, "effective_density_of_valence_states_at_300_K_per_cm3": 8.7e+19, "valence_top_at": "zone-boundary point k = (1, 0, 0)", "distance_to_the_next_valence_band_of_its_spin_eV": 0.42, "distance_to_the_valence_top_of_the_other_spin_eV": 0.57}, "ground_state": {"method": "r²SCAN+U", "program": "dft", "energy_above_hull_meV_per_atom": 76, "magnetic_order": "ferrimagnetic"}, "notes_on_the_results": {"notes": ["HSE06 puts the conduction bottom at zone-boundary point k = (1, 0, 0), so the electrons' masses may differ from these.", "The gap of these bands, 0.51 eV, is well under HSE06's, 2.11, but HSE06 can overstate the gaps of such compounds, so either may be the nearer.", "The real crystal may be a metal, without these band edges.", "The remaining notes are on the crystal's structure and ground state.", "The crystal's relaxation began in space group P321 with 12 atoms in the primitive cell, and didn't keep that symmetry.", "The crystal lies 76 meV per atom above another structure of this formula, one from the Materials Project in space group R-3.", "Against the structure on which the magnetic orders were first compared, the lowest one's relaxation strains the crystal by up to 2.8% and shifts atoms by up to 0.13 Å."]}, "run_times": {"this_property": ["r²SCAN+U single point with band energies, 6 runs (12 atoms, 288 k-points, spin-polarised): from 20 s (bands at 1 k-point) to 68 s (bands at 320 k-points) on 16 vCPUs (Intel Xeon), summing to 5.0 min.", "BoltzTraP2, band interpolation and Boltzmann transport (12 atoms, 4 bands, 613 irreducible k-points): 10 s on 4 vCPUs (Intel Xeon).", "Together these used 80 vCPU-minutes."]}}